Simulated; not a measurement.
{"formula": "ScPt5Zn4", "space_group": "P4/mmm", "property": "plasma frequency and Fermi velocity", "method": {"name": "r²SCAN", "program": "The DFT code and BoltzTraP2 26.3.1", "known_error": "In our tests on 28 metals, its plasma frequencies missed the measured ones by 13% in the median and were mostly too high, most of all in the magnets Fe and FeSn, at 1.7 and 2.6 times the measured."}, "notes": ["BoltzTraP2 interpolated the bands from 156 irreducible k-points. The sums over the Fermi surface are at 300 K, without spin–orbit coupling. The plasma frequency is Drude's, unscreened. All electrons are taken to have one mean free path λ, which isn't calculated. Correlations that make electrons heavier are left out."], "structure": {"cell": {"a": 2.924, "c": 17.226}, "sites": [["Sc", "1a", 0, 0, 0], ["Pt", "1d", 0.5, 0.5, 0.5], ["Pt", "2h", 0.5, 0.5, 0.1108], ["Pt", "2h", 0.5, 0.5, 0.3054], ["Zn", "2g", 0, 0, 0.2099], ["Zn", "2g", 0, 0, 0.4031]], "relaxed_in": "r²SCAN", "starting_structure": "a calculated one from the Alexandria database"}, "values": {"plasma_frequency_eV": 4.96, "rms_fermi_velocity_1e5_m_per_s": 6.75, "resistivity_times_mean_free_path_1e-16_ohm_m2": 15.4, "lowest_plasma_frequency_eV": 4.57, "highest_plasma_frequency_eV": 5.15, "resistivity_times_mean_free_path_along_best_axis_1e-16_ohm_m2": 13.8, "resistivity_times_mean_free_path_along_worst_axis_1e-16_ohm_m2": 20.0}, "ground_state": {"method": "r²SCAN", "program": "dft", "energy_above_hull_meV_per_atom": 55, "magnetic_order": "none"}, "notes_on_the_results": {"notes": ["The plasma frequency is 5.15 eV in the ab plane and 4.57 along c, with a root mean square of 4.96. On their own k-mesh, these sums have 0.30 states per eV and atom at the Fermi level.", "The resistivity times λ is 13.8 × 10⁻¹⁶ Ω m² in the ab plane and 20.0 along c, with a harmonic mean of 15.4."]}, "run_times": {"this_property": ["r²SCAN single point with band energies (10 atoms, 507 k-points, bands at 63 k-points): 20 s on 4 vCPUs (AMD EPYC).", "r²SCAN single point with band energies, 2 runs (10 atoms, 507 k-points): 11 s (bands at 156 k-points) and 18 s (bands at 320 k-points) on 16 vCPUs (AMD EPYC).", "BoltzTraP2, band interpolation and Boltzmann transport, 2 runs (10 atoms): 12 s (12 bands, 63 irreducible k-points) and 16 s (14 bands, 156 irreducible k-points) on 4 vCPUs (Intel Xeon).", "Together these used 11 vCPU-minutes."]}}